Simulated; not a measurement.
{"material": "amorphous SiO₂/largely crystalline HfO₂ with an oxide layer of 75% Na and 25% In", "family": "dipole layers between amorphous silica and largely crystalline hafnia", "design": {"dopant": "In", "codopant": "Na", "share": 75}, "added_cations_1e14_per_cm2": {"In": 1.81, "Na": 5.44}, "method": "Learned potentials made this structure. NEP89 quenched the two films, and PET-MAD relaxed them, and then, with every mass set to 25 u, melted the middle of the stack at 5000 K, held it at 3200 K for 4.5 ps, cooled it to 1400 K in 9 ps and then to 100 K, and relaxed it. r²SCAN at 500 eV (PAW, Γ point, dipole correction) then relaxed it for up to 12 steps, towards 0.12 eV/Å. Atoms tagged 0 stayed where the potentials put them, and those tagged 2 moved as one body. The undoped stacks' and crystalline oxides' values were calculated beforehand in the DFT code, with the same PAW files. A threshold shift is the vacuum step of a blank, which is the same stack with a layer of HfO₂, less this stack's.", "check_against_measurements": "This method missed its check: for six elements, differences between mean shifts were 0.32 V off, where 0.25 was allowed and predicting no change gives 0.44. That supports a large change's direction, and not its size. The other quantities are unchecked. No measured shift was compared for In. No measured shift was compared for Na.", "limits": "There is no silicon channel, gate metal or fixed charge, and the layer was put at the interface by hand. The potentials have no explicit long-range electrostatics. PET-MAD's energies favour large dipoles more than r²SCAN's do, so it probably exaggerates differences between layers. The slab's free faces can set its gap. The melt's height is fixed by an assumed volume for each oxide, which the added thickness mostly repeats.", "note": "This is one small glass. Its step scatters from glass to glass by 0.6 to 1.2 V, depending on the layer, so only the mean of many is a prediction. A state's shares are as the DFT code divides it among the atoms, and another division would give other shares.", "zero_of_the_shifts": "The blank only adds HfO₂ to HfO₂, which should shift nothing, yet its vacuum step lies 0.26 ± 0.05 V from that of the stack with no layer, for an unknown cause. So the zero of these shifts is unsure by about that much, and those from the blank were mostly more negative than the measured ones.", "threshold_shift_of_all_cells_V": {"mean": -1.382, "standard_error": 0.087, "cells": 126, "mean_from_the_stack_with_no_layer": -1.115}, "r2SCAN": {"vacuum_step_hafnia_less_silica_eV": -0.391, "slab_gap_eV": 3.39, "highest_filled_state_shares": {"O": 0.93, "Si": 0.04, "Hf": 0.01, "Na": 0.02, "In": 0.0}, "lowest_empty_state_shares": {"O": 0.58, "Si": 0.11, "Hf": 0.01, "Na": 0.06, "In": 0.24}, "threshold_shift_V": -0.948, "largest_force_left_eV_per_angstrom": 0.086, "dopants": {"In": {"effective_coordination_number": 4.29, "oxygen_bond_angstrom": 2.086, "share_of_its_oxygens_on_Si": 0.89, "share_of_its_oxygens_on_Hf": 0.11}, "Na": {"effective_coordination_number": 4.11, "oxygen_bond_angstrom": 2.36, "share_of_its_oxygens_on_Si": 0.71, "share_of_its_oxygens_on_Hf": 0.33}}, "Si_O_Si_bridges": 42, "oxygens_on_one_Si": 12, "O_O_bonds": 0}, "structure_from_the_learned_potentials": {"cell_angstrom": [10.5, 10.5, 29.0], "elements": "O Si O O O O Si O O O Si O O O Si O O Si O Si O Si O O O Si O Si Si O Si Si O O O O Si O O O O O Si O O O O O Si Si Si Si O O O O O O O O Si O O Si Si Si O O Si O Si O Hf O O O Hf Hf Hf O O O Hf Hf O O O Hf Hf O O Hf O O O O Hf O O Hf Hf Hf O O O O O O Hf O Hf O O O O O Hf O Hf Hf O Hf O Hf O O O O O O Hf O Hf O O O O O Hf Hf O O O O Na Na O O Na Na Na In O Na O O O In", "tags": "10101111011001011011101010001011110111000010000100101010010000010110110022222221112212211212111112211222112221112121212121212121221122121211121111111111111111", "positions_angstrom": [[4.478, 0.627, 17.952], [9.276, 6.598, 9.087], [2.594, 0.396, 11.427], [2.996, 5.014, 5.37], [7.173, 1.925, 11.518], [8.359, 8.818, 12.526], [10.08, 6.871, 14.782], [8.633, 6.332, 15.224], [1.563, 6.036, 7.101], [8.377, 6.202, 10.452], [2.013, 10.045, 12.676], [9.256, 2.443, 7.655], [2.486, 1.594, 9.094], [6.089, 5.697, 16.212], [8.118, 1.306, 7.544], [0.532, 9.392, 12.338], [3.146, 5.707, 12.222], [5.619, 5.34, 8.641], [4.936, 1.24, 10.379], [3.422, 0.641, 10.08], [0.681, 6.435, 15.865], [3.418, 9.474, 7.624], [4.115, 3.519, 13.106], [8.483, 7.932, 8.569], [4.08, 10.01, 15.027], [4.455, 5.193, 6.073], [5.246, 6.572, 5.711], [1.819, 4.564, 6.438], [4.491, 8.959, 13.852], [4.248, 5.209, 7.731], [2.664, 0.313, 15.486], [0.802, 3.314, 10.531], [9.299, 3.715, 13.461], [0.12, 4.638, 11.281], [0.328, 7.123, 9.034], [6.315, 7.569, 11.466], [9.659, 9.444, 13.294], [2.364, 3.409, 11.035], [0.644, 3.569, 8.942], [4.739, 2.2, 7.787], [10.146, 8.079, 6.659], [4.772, 8.794, 7.048], [6.836, 8.998, 11.974], [6.522, 4.073, 8.122], [7.016, 1.912, 6.51], [3.622, 9.763, 9.227], [6.17, 6.789, 8.169], [6.894, 9.928, 10.659], [5.922, 2.996, 7.031], [5.887, 7.631, 6.796], [6.581, 0.971, 10.358], [8.675, 8.676, 7.143], [9.244, 0.431, 13.744], [8.685, 10.321, 7.192], [0.017, 2.01, 11.024], [0.257, 4.085, 6.334], [2.465, 3.141, 6.959], [10.442, 6.202, 13.325], [2.119, 8.528, 7.477], [7.323, 1.287, 8.958], [10.026, 3.853, 7.788], [3.101, 0.407, 6.891], [5.366, 3.873, 5.771], [6.903, 6.084, 11.227], [0.922, 7.451, 7.54], [0.006, 4.624, 12.918], [6.673, 5.254, 12.593], [9.201, 5.213, 8.188], [2.784, 4.147, 12.45], [5.764, 5.332, 10.234], [3.167, 1.871, 7.639], [7.318, 8.254, 6.305], [9.911, 2.433, 22.1], [8.556, 9.437, 23.561], [3.306, 5.933, 23.571], [8.556, 5.932, 23.562], [9.924, 5.932, 22.094], [7.254, 4.18, 23.2], [9.924, 9.434, 22.092], [9.78, 5.953, 19.943], [1.747, 9.898, 16.472], [6.798, 8.784, 16.697], [2.009, 7.682, 23.201], [7.261, 7.683, 23.192], [2.242, 5.124, 17.962], [8.498, 0.697, 21.61], [6.106, 2.435, 23.629], [7.482, 6.962, 16.722], [8.589, 7.684, 19.554], [3.248, 4.175, 21.62], [2.041, 2.458, 19.249], [2.001, 0.685, 23.208], [6.982, 0.752, 18.177], [4.487, 9.416, 19.981], [7.041, 3.387, 18.686], [3.113, 8.845, 12.9], [5.737, 9.533, 18.233], [0.854, 2.433, 23.63], [5.777, 4.18, 21.816], [5.75, 2.354, 17.597], [3.256, 4.026, 19.45], [4.672, 5.933, 22.098], [0.528, 4.18, 21.817], [6.116, 5.938, 23.62], [9.688, 0.297, 17.772], [3.509, 5.38, 15.301], [3.26, 7.685, 21.616], [5.776, 0.687, 21.816], [4.659, 2.434, 22.107], [9.425, 2.378, 19.93], [3.184, 0.89, 19.497], [4.009, 5.974, 19.937], [6.117, 9.432, 23.622], [5.023, 7.56, 14.335], [5.786, 7.685, 21.804], [4.534, 2.455, 20.01], [7.254, 0.686, 23.199], [7.421, 6.352, 18.645], [4.671, 9.435, 22.1], [0.563, 9.37, 17.974], [3.297, 2.436, 23.589], [3.199, 7.833, 19.505], [8.498, 4.174, 21.612], [8.635, 4.159, 19.352], [0.864, 5.936, 23.624], [3.062, 1.766, 15.921], [3.305, 9.436, 23.572], [7.254, 9.206, 19.542], [0.528, 0.687, 21.817], [3.246, 0.697, 21.621], [4.258, 5.805, 16.974], [4.371, 7.783, 17.848], [2.003, 4.18, 23.207], [8.548, 2.435, 23.58], [1.994, 9.806, 19.313], [0.538, 7.684, 21.807], [9.656, 4.476, 17.695], [8.511, 7.685, 21.607], [8.578, 0.557, 19.381], [0.44, 5.972, 17.784], [9.811, 9.405, 19.948], [0.864, 9.43, 23.623], [4.486, 3.982, 17.819], [9.536, 7.752, 17.7], [8.058, 0.468, 15.996], [2.06, 3.679, 15.706], [1.438, 3.995, 13.426], [1.868, 0.409, 14.011], [4.827, 1.862, 14.426], [5.519, 3.413, 11.426], [1.541, 7.14, 11.682], [4.764, 5.661, 13.641], [10.006, 8.49, 14.564], [7.655, 4.163, 15.039], [1.407, 7.526, 18.695], [5.74, 9.66, 12.992], [6.473, 2.346, 15.845], [9.03, 1.964, 12.4]]}, "structure_after_r2SCAN": {"cell_angstrom": [10.5, 10.5, 29.0], "elements": "O Si O O O O Si O O O Si O O O Si O O Si O Si O Si O O O Si O Si Si O Si Si O O O O Si O O O O O Si O O O O O Si Si Si Si O O O O O O O O Si O O Si Si Si O O Si O Si O Hf O O O Hf Hf Hf O O O Hf Hf O O O Hf Hf O O Hf O O O O Hf O O Hf Hf Hf O O O O O O Hf O Hf O O O O O Hf O Hf Hf O Hf O Hf O O O O O O Hf O Hf O O O O O Hf Hf O O O O Na Na O O Na Na Na In O Na O O O In", "tags": "10101111011001011011101010001011110111000010000100101010010000010110110022222221112212211212111112211222112221112121212121212121221122121211121111111111111111", "positions_angstrom": [[4.944, 0.922, 17.939], [9.276, 6.598, 9.087], [2.615, 0.45, 11.411], [2.996, 5.014, 5.37], [7.228, 1.908, 11.517], [8.422, 8.796, 12.519], [10.384, 6.947, 14.818], [9.006, 6.362, 15.391], [1.563, 6.036, 7.101], [8.402, 6.197, 10.45], [2.032, 10.091, 12.646], [9.256, 2.443, 7.655], [2.486, 1.594, 9.094], [6.425, 6.001, 16.189], [8.118, 1.306, 7.544], [0.566, 9.425, 12.264], [3.2, 5.714, 12.185], [5.619, 5.34, 8.641], [4.974, 1.223, 10.372], [3.45, 0.654, 10.073], [1.078, 6.61, 15.837], [3.418, 9.474, 7.624], [4.188, 3.534, 13.076], [8.483, 7.932, 8.569], [4.17, 10.208, 14.881], [4.455, 5.193, 6.073], [5.246, 6.572, 5.711], [1.819, 4.564, 6.438], [4.528, 9.052, 13.801], [4.248, 5.209, 7.731], [2.722, 0.4, 15.402], [0.84, 3.342, 10.534], [9.375, 3.785, 13.444], [0.194, 4.688, 11.281], [0.328, 7.123, 9.034], [6.351, 7.572, 11.438], [9.724, 9.458, 13.262], [2.409, 3.428, 11.007], [0.644, 3.569, 8.942], [4.739, 2.2, 7.787], [10.146, 8.079, 6.659], [4.772, 8.794, 7.048], [6.908, 8.992, 11.945], [6.522, 4.073, 8.122], [7.016, 1.912, 6.51], [3.622, 9.763, 9.227], [6.17, 6.789, 8.169], [6.974, 9.913, 10.626], [5.922, 2.996, 7.031], [5.887, 7.631, 6.796], [6.619, 0.955, 10.369], [8.675, 8.676, 7.143], [9.299, 0.442, 13.714], [8.685, 10.321, 7.192], [0.048, 2.047, 11.032], [0.257, 4.085, 6.334], [2.465, 3.141, 6.959], [10.622, 6.24, 13.349], [2.119, 8.528, 7.477], [7.323, 1.287, 8.958], [10.026, 3.853, 7.788], [3.101, 0.407, 6.891], [5.366, 3.873, 5.771], [6.932, 6.088, 11.215], [0.922, 7.451, 7.54], [0.112, 4.666, 12.922], [6.724, 5.284, 12.597], [9.201, 5.213, 8.188], [2.857, 4.144, 12.428], [5.788, 5.331, 10.234], [3.167, 1.871, 7.639], [7.318, 8.254, 6.305], [10.424, 2.683, 22.13], [9.069, 9.687, 23.59], [3.818, 6.183, 23.6], [9.069, 6.182, 23.592], [10.437, 6.182, 22.123], [7.768, 4.43, 23.229], [10.437, 9.684, 22.122], [10.266, 6.204, 19.958], [1.964, 9.851, 16.371], [7.221, 9.046, 16.693], [2.522, 7.932, 23.23], [7.774, 7.933, 23.222], [2.737, 5.433, 18.015], [9.01, 0.947, 21.64], [6.619, 2.685, 23.658], [7.831, 7.187, 16.772], [9.043, 7.922, 19.588], [3.761, 4.425, 21.649], [2.559, 2.74, 19.31], [2.514, 0.935, 23.237], [7.444, 1.017, 18.254], [4.978, 9.676, 19.991], [7.628, 3.69, 18.676], [3.145, 8.903, 12.86], [6.202, 9.813, 18.25], [1.367, 2.683, 23.66], [6.29, 4.431, 21.845], [6.259, 2.648, 17.717], [3.773, 4.307, 19.49], [5.185, 6.183, 22.128], [1.041, 4.43, 21.847], [6.629, 6.188, 23.65], [10.136, 0.545, 17.804], [3.824, 5.307, 15.329], [3.773, 7.935, 21.646], [6.288, 0.937, 21.846], [5.172, 2.684, 22.137], [9.959, 2.592, 19.977], [3.677, 1.156, 19.52], [4.528, 6.236, 19.99], [6.63, 9.682, 23.652], [4.956, 7.64, 14.364], [6.3, 7.935, 21.834], [5.069, 2.721, 20.011], [7.767, 0.936, 23.229], [7.868, 6.61, 18.67], [5.184, 9.685, 22.13], [0.975, 9.58, 18.042], [3.81, 2.686, 23.618], [3.693, 8.08, 19.52], [9.011, 4.424, 21.641], [9.235, 4.366, 19.402], [1.377, 6.187, 23.654], [3.013, 1.843, 15.913], [3.818, 9.686, 23.602], [7.734, 9.447, 19.543], [1.041, 0.937, 21.846], [3.76, 0.947, 21.651], [4.584, 6.023, 16.914], [4.811, 8.009, 17.851], [2.516, 4.43, 23.236], [9.061, 2.685, 23.609], [2.508, 10.082, 19.237], [1.051, 7.934, 21.837], [10.328, 4.618, 17.788], [9.024, 7.935, 21.636], [9.062, 0.795, 19.421], [0.904, 6.251, 17.809], [10.292, 9.642, 19.98], [1.377, 9.68, 23.653], [4.978, 4.272, 17.849], [10.0, 7.98, 17.736], [8.497, 0.731, 16.022], [2.134, 3.817, 15.826], [1.526, 4.001, 13.419], [1.849, 0.454, 13.97], [4.914, 2.116, 14.698], [5.616, 3.399, 11.467], [1.642, 7.192, 11.661], [4.803, 5.741, 13.582], [10.156, 8.541, 14.528], [7.736, 4.444, 14.912], [1.865, 7.768, 18.788], [5.804, 9.654, 12.932], [6.784, 2.595, 15.9], [9.076, 2.014, 12.423]]}, "run_times": ["melt and quench of 2 cells with the learned potential PET-MAD, 64 runs (158 atoms): 2,750 to 7,012 s each on 4 vCPUs (AMD EPYC, Intel Xeon).", "r²SCAN relaxation, 126 runs (158 atoms): 117 to 786 s each on 16 vCPUs (AMD EPYC, Intel Xeon).", "HSE06 single point, 4 runs (158 atoms): 365 to 646 s each on 16 vCPUs (AMD EPYC)."]}